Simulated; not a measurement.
{"formula": "CeIr2", "space_group": "Fd-3m", "property": "relaxed structure and ground state", "method": {"name": "r²SCAN0", "program": "dft", "in_general": "The crystal is relaxed with density functional theory in a plane-wave PAW code, using r²SCAN0, a hybrid of r²SCAN with a quarter of exact exchange, with spin. DFT starts from a learned potential's guess (PET-MAD or PET-OMat) where that lies near the starting structure, and from the starting structure too where the guess goes far. A few collinear magnetic orders are tried wherever a moment survives, and the relaxation keeps the starting symmetry unless such an order lowers it. All this is at 0 K, for perfectly ordered crystals, without zero-point energy, spin–orbit coupling, a Hubbard U or long-range dispersion forces. Here r²SCAN relaxes each crystal first and searches its magnetic orders. r²SCAN0 then relaxes it again on a coarser k-mesh, and its energy is corrected to the usual mesh by the change that r²SCAN shows between the two. In HSE06, where we tested it, that leaves an error of about 2 meV per atom in an insulator, and up to 20 in a metal. Where both functionals give a crystal no moments and a gap of over 0.15 eV, and r²SCAN shows that the coarser mesh displaces its structure, that is corrected in the same way.", "caveats": ["Elemental Ce has several states of the f electrons in r²SCAN0, and we haven't checked that the lowest is found. So a formation energy is less sure than usual."]}, "notes": ["Ce's 4f electrons are in the valence. Functionals often place such levels poorly, and we haven't tested r²SCAN0 on them.", "r²SCAN0 began from r²SCAN's result, and ran on a coarser k-mesh. Its energy is corrected to the usual mesh by the change that r²SCAN shows between the two, which in a metal leaves it uncertain by 5 to 20 meV per atom.", "Elemental Ce has several states of the f electrons in r²SCAN0, and we haven't checked that the lowest is found. So a formation energy is less sure than usual."], "values": {"volume_Å3_per_atom": 18.44, "density_g_per_cm3": 15.75, "formation_energy_eV_per_atom": -0.941, "band_gap_eV": 0.0, "magnetic_order": "ferromagnetic", "net_spin_moment_μB_per_formula_unit": 0.94, "largest_atomic_spin_moment_μB": 1.02}, "structure": {"origin_choice": 2, "cell": {"a": 7.621}, "sites": [["Ce", "8a", 0.125, 0.125, 0.125], ["Ir", "16d", 0.5, 0.5, 0.5]], "relaxed_in": "r²SCAN0", "starting_structure": "a calculated one from the Materials Project", "before_relaxation": {"space_group": "Fd-3m", "origin_choice": 2, "cell": {"a": 7.595}, "sites": [["Ce", "8a", 0.125, 0.125, 0.125], ["Ir", "16d", 0.5, 0.5, 0.5]]}}, "notes_on_the_results": {"notes": ["Relaxed CeIr₂: space group Fd-3m, 6 atoms in the primitive cell, 18.44 Å³ per atom, 15.75 g/cm³", "Neighbours: Ce has 12 Ir at 3.16 Å and 4 Ce at 3.30 Å. Ir has 6 Ir at 2.69 Å and 6 Ce at 3.16 Å [icosahedron].", "Formation energy: −0.941 eV per atom, from distorted fcc Ce (space group I4/mmm, ferromagnetic in the lowest state that our search found in r²SCAN0) and fcc Ir (space group Fm-3m).", "Magnetism: ferromagnetic, with a net moment of 0.94 μB per formula unit (μ₀M = 0.199 T). The moments within atomic spheres, whose radii are about 0.4 of each atom's shortest bond and so grow with it, are Ce 1.02, Ir −0.07 μB. This order is the lowest that a search in r²SCAN found from six collinear starts. In r²SCAN itself, the state without moments lies 3.5 meV per Ce above parallel spins.", "The d or f electrons can settle in several states. Started with a U on them, they end 270 meV per atom lower than from the usual start, before r²SCAN0 moves any atom, and that state is given. The U itself isn't in the result.", "r²SCAN had relaxed the crystal to 18.18 Å³ per atom.", "Band gap (r²SCAN0): none, so it is a metal."]}, "run_times": {"this_calculation": ["r²SCAN single point, 15 runs: from 5 s (6 atoms, 7×7×7 k-mesh, light settings) to 3.2 min (6 atoms, 7×7×7 k-mesh, spin-polarised, light settings) on 4 vCPUs, summing to 12 min.", "r²SCAN single point (12 atoms, 216 k-points, spin-polarised, light settings): 46 s on 16 vCPUs (AMD EPYC).", "r²SCAN relaxation, 3 runs (6 atoms, 7×7×7 k-mesh): from 17 s (4 steps) to 56 s (spin-polarised, 4 steps) on 4 vCPUs (AMD EPYC), summing to 97 s.", "r²SCAN0 single point, with its SCF unconverged (6 atoms, 5×5×5 k-mesh, spin-polarised): 29 s on 16 vCPUs (AMD EPYC).", "r²SCAN0 single point, 3 runs (6 atoms, 5×5×5 k-mesh): from 26 s to 91 s (spin-polarised) on 16 vCPUs (Intel Xeon), summing to 2.7 min.", "PBEsol+U single point, 2 runs (6 atoms, 3×3×3 k-mesh, spin-polarised): 3 to 6 s each on 4 vCPUs.", "PBEsol+U search for the lowest filling of the orbitals (6 atoms, 3×3×3 k-mesh, spin-polarised, light settings): 48 s on 4 vCPUs (Intel Xeon).", "r²SCAN0 relaxation (6 atoms, 5×5×5 k-mesh, spin-polarised, 5 steps): 3.1 min on 16 vCPUs (AMD EPYC).", "Together these used 2.8 vCPU-hours."]}}